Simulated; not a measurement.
{"title": "On α-PdCl₂(110), one Pd atom takes 2 CO", "sort": "ligand addition", "process": "A model of a step in thermal atomic layer etching. Materials and reagents are varied systematically, so this pair needn't be a known or workable etch.", "surface": "α-PdCl₂(110). The reacting atom is one of the top Pd atoms, chosen for its low coordination. It starts with 4 Cl as neighbours, of which no Cl is terminal.", "notation": "Each energy is that of its equation's right side less the left, so it's negative where energy is released. What isn't in square brackets is a gas.", "series": [{"series": "On chlorides, heavier halides and chlorinated surfaces, a metal atom takes 2 CO", "what_changes": "the surface", "here": "α-PdCl₂(110)"}, {"series": "On α-PdCl₂(110), one Pd atom takes 2 of a neutral base", "what_changes": "the ligand", "here": "CO"}, {"series": "On α-PdCl₂(110), one Pd atom takes one CO after another", "what_changes": "their number", "here": 2}], "method": {"slab": "The slab was cut from the crystal, at r²SCAN+rVV10's lattice, as a stoichiometric and nonpolar one whose ending the learned potential PET-MAD chose. Both its sides were relaxed in r²SCAN+rVV10 before its lowest atoms were held. For this record DFT relaxed all but the 20 held atoms of the slab's 72 (Pd₂₄Cl₄₈), in a periodic cell of 13.30 by 13.30 Å at 61° (1.55 nm²) that is 30 Å high.", "dft": "Plane-wave PAW DFT in our DFT code, with a cutoff of 570 eV (around which the plane waves fade out), a 2×2 mesh of k-points shifted from Γ by 0.5 and 0.5 of a step, Gaussian smearing of 0.02 eV and a dipole correction. Each gas is one molecule in a box, at the same cutoff. Structures were converged on r²SCAN+rVV10's own forces, to 0.03 eV/Å unless a doubt says otherwise, by our optimiser, in which a learned potential only chooses the next point. Each energy is then a single point with a search for lower electronic states, magnetic ones included. The values in HSE06-D3(BJ), rev-vdW-DF2 and RPBE are such single points on r²SCAN+rVV10's structures, and not those methods' own minima or saddles. RPBE has no dispersion term, so can put a state that dispersion binds, as it does a large adsorbed molecule, far too high.", "search": "Each changed surface was searched with the potential PET-MAD-S 1.6, learned from r²SCAN without spin, with D3(BJ) added, in 144 to 624 relaxations from random starts, short hot dynamics, ligands placed anew and hops of anions. Only forms in which every ligand is whole and bonded to the reacting atom, and no other metal atom has moved by over 1.6 Å, were counted. Those counts include a deeper search, from new starts and with more moves of anions, for the surface with 2 CO on its Pd atom and the surface without its Pd atom and 2 Cl. The vacancy was also searched without the limit on moves. Molecules' shapes and spins were searched with the learned potential OrbMol-v2. DFT relaxed the lowest one or few of each, and its own lowest is given. A lower form may exist.", "crystal": "The bulk crystal is PdCl₂ in the space group Pnnm, relaxed in r²SCAN+rVV10, with a 6×2×6 mesh of k-points."}, "known_errors": ["This sort of step hasn't been checked against measurements on surfaces.", "A search with twice the effort and another seed led DFT to a form of one of the changed surfaces over 0.1 eV lower in 11 of 46 repeated cases (by up to 1.33 eV). Those repeats were made without any deeper search. On halides, slabs with 1.5 to 2.1 times the atoms changed 12 cases' energies by 0.076 eV on average (2.1% of their mean size), and by at most 0.22. VASP, on the same structures and where it found the same total moments, changed 26 cases' energies by 0.035 eV on average (1.3% of their mean size), and by at most 0.18. A finer k-mesh changed 24 cases' energies by 0.007 eV on average (0.2% of their mean size), and by at most 0.08.", "With two or more ligands on the atom, one search alone can miss a far lower form. ", "Molecules and crystals passed our check of the changes between like cases, against measured or tabulated enthalpies, which include the vibrations that these energies lack. r²SCAN+rVV10's mean errors, with their shares of the enthalpies' mean size, were 0.17 eV (5%) for 19 sublimations of halides, 0.10 eV (9%) for 13 gaseous dimers and adducts, 0.31 eV (33%) for 9 gas reactions that each exchange two to four F for Cl (half of it from InF₃ alone) and 0.33 eV (35%) for 4 reactions that form gaseous acetylacetonates. In the first two groups its values mostly lie above the enthalpies. On r²SCAN+rVV10's structures the four shares were 4, 8, 50 and 52% in HSE06-D3(BJ); 11, 10, 39 and 46% in rev-vdW-DF2; 43, 42, 41 and 53% in RPBE; 4, 5, 35 and 24% in ωB97M-V.", "Energies are electronic ones, extrapolated to no smearing, with no zero-point, thermal or entropy terms and no spin–orbit coupling. They hold for this slab and coverage, and the slab's size wasn't varied for this case.", "These are differences between minima. No barrier was calculated, nor any decomposition of the ligands, and each gas is the one written molecule, though some would condense or form larger ones."], "values": [{"quantity": "energy to take up the last ligand", "definition": "[the surface with 1 CO on its Pd atom] + CO → [the surface with 2 CO on its Pd atom]", "eV": {"r²SCAN+rVV10": -0.67, "HSE06-D3(BJ)": -0.44, "rev-vdW-DF2": -0.59, "RPBE": -0.1}, "agreement": "The 3 methods with dispersion agree on the sign, and span 0.23 eV, or 34% of r²SCAN+rVV10's value. RPBE, without dispersion, has the same sign as r²SCAN+rVV10."}, {"quantity": "energy for the atom to leave with its ligands", "definition": "[the surface with 2 CO on its Pd atom] → [the surface without its Pd atom and 2 Cl] + PdCl₂(CO)₂", "eV": {"r²SCAN+rVV10": 2.83, "HSE06-D3(BJ)": 3.04, "rev-vdW-DF2": 2.3, "RPBE": 0.08}, "agreement": "The 3 methods with dispersion agree on the sign, and span 0.74 eV, or 26% of r²SCAN+rVV10's value. RPBE, without dispersion, has the same sign as r²SCAN+rVV10."}, {"quantity": "energy for the atom to leave as its plain halide", "definition": "[the starting surface] → [the surface without its Pd atom and 2 Cl] + PdCl₂", "eV": {"r²SCAN+rVV10": 5.25, "HSE06-D3(BJ)": 5.58, "rev-vdW-DF2": 4.62, "RPBE": 2.37}, "agreement": "The 3 methods with dispersion agree on the sign, and span 0.96 eV, or 18% of r²SCAN+rVV10's value. RPBE, without dispersion, has the same sign as r²SCAN+rVV10."}, {"quantity": "energy of the whole removal from this site", "definition": "[the starting surface] + 2 CO → [the surface without its Pd atom and 2 Cl] + PdCl₂(CO)₂", "eV": {"r²SCAN+rVV10": 1.93, "HSE06-D3(BJ)": 2.57, "rev-vdW-DF2": 1.42, "RPBE": -0.27}, "agreement": "The 3 methods with dispersion agree on the sign, and span 1.15 eV, or 60% of r²SCAN+rVV10's value. RPBE, without dispersion, has the opposite sign to r²SCAN+rVV10."}, {"quantity": "energy of the vacancy's healing", "definition": "[the surface without its Pd atom and 2 Cl] → [the surface without its Pd atom and 2 Cl, with its other metal atoms free to change sites]", "eV": {"r²SCAN+rVV10": -1.26, "HSE06-D3(BJ)": -1.17, "rev-vdW-DF2": -1.23, "RPBE": -1.37}, "agreement": "The 3 methods with dispersion agree on the sign, and span 0.09 eV, or 7% of r²SCAN+rVV10's value. RPBE, without dispersion, has the same sign as r²SCAN+rVV10."}, {"quantity": "energy of the whole removal from the bulk crystal", "definition": "[one Pd atom's share of the bulk crystal] + 2 CO → PdCl₂(CO)₂", "eV": {"r²SCAN+rVV10": -0.37, "HSE06-D3(BJ)": 0.03, "rev-vdW-DF2": -0.51, "RPBE": -1.16}, "agreement": "The 3 methods with dispersion lie on both sides of zero, and span 0.54 eV, or 146% of r²SCAN+rVV10's value. RPBE, without dispersion, has the same sign as r²SCAN+rVV10."}], "notes": ["In the search for the surface with 2 CO on its Pd atom, the learned potential met a form 0.48 eV below its own lowest, in which a ligand was no longer bonded to the reacting atom, and which DFT didn't calculate. That form was passed over, so the state may be metastable.", "For PdCl₂, a form whose total moment is 2 μB smaller lies only 0.21 eV higher in r²SCAN+rVV10. The other methods didn't calculate it.", "The energies of leaving and removal are to the vacancy at the atom's own site. Adding the energy of healing gives them once its neighbours have moved."], "states": {"about": "All of these are r²SCAN+rVV10's, unless a key names another method. An atom's number is its place in the cell, and a bonded neighbour is any atom within about 1.3 times the sum of the covalent radii. Atoms' moments are Hirshfeld's. A slab's gap and edges are those of the whole thin slab at its k-points, surface states and underside included, so they aren't the material's own. Those points omit Γ, so they can overstate even the slab's gap, and serve only to compare states. Where a molecule has no bound empty level, its LUMO is a state of its box. The dipole is the whole cell's, and is positive where its positive end is on top. Numbers differ from state to state. Positions are those of the reacting atom, its ligands and their bonded neighbours, or of the atoms around a vacancy, with the vacuum along +z.", "each": [{"state": "the starting surface", "formula": "Pd₂₄Cl₄₈", "bonded_neighbours_Å": {"Pd15": "Cl58 2.31, Cl59 2.31, Cl60 2.31, Cl69 2.31"}, "bonds_that_tie_it_to_the_surface_Å": {"Pd15": [2.31, 2.31, 2.31, 2.31]}, "bader_charges_e": {"Pd15": 0.69}, "gap_eV": {"r²SCAN+rVV10": 1.17, "HSE06-D3(BJ)": 2.55}, "band_edges_from_the_vacuum_eV": {"r²SCAN+rVV10": {"highest_filled": -6.67, "lowest_empty": -5.5}, "HSE06-D3(BJ)": {"highest_filled": -7.51, "lowest_empty": -4.96}}, "dipole_e_Å": 0.0, "positions_Å": "Pd15 13.48 4.01 14.07; Cl58 12.97 1.76 14.23; Cl59 11.26 4.66 14.22; Cl60 13.98 6.27 14.00; Cl69 15.70 3.36 14.00"}, {"state": "the surface with 1 CO on its Pd atom", "formula": "Pd₂₄COCl₄₈", "other_starts_relaxed_by_dft_lie_higher_by_eV": [0.0], "bonded_neighbours_Å": {"Pd15": "C73 1.87, Cl69 2.34, Cl58 2.34, Cl59 2.34"}, "bonds_that_tie_it_to_the_surface_Å": {"Pd15": [2.34, 2.34, 2.34]}, "ligands'_bonds_to_metal_atoms_Å": ["CO: C73–Pd15 1.87"], "rise_from_its_starting_place_Å": 0.93, "bader_charges_e": {"Pd15": 0.74, "C73": 1.22, "sum over the ligands": 0.08}, "gap_eV": {"r²SCAN+rVV10": 1.17, "HSE06-D3(BJ)": 2.53}, "dipole_e_Å": 0.22}, {"state": "the surface with 2 CO on its Pd atom", "formula": "Pd₂₄C₂O₂Cl₄₈", "other_starts_relaxed_by_dft_lie_higher_by_eV": [0.01, 0.02, 0.27], "bonded_neighbours_Å": {"Pd15": "C73 1.91, C75 1.91, Cl58 2.35, Cl59 2.35"}, "bonds_that_tie_it_to_the_surface_Å": {"Pd15": [2.35, 2.35]}, "ligands'_bonds_to_metal_atoms_Å": ["CO: C73–Pd15 1.91", "CO: C75–Pd15 1.91"], "rise_from_its_starting_place_Å": 1.4, "bader_charges_e": {"Pd15": 0.78, "C73": 1.22, "C75": 1.22, "sum over the ligands": 0.18}, "gap_eV": {"r²SCAN+rVV10": 1.11, "HSE06-D3(BJ)": 2.4}, "band_edges_from_the_vacuum_eV": {"r²SCAN+rVV10": {"highest_filled": -5.99, "lowest_empty": -4.88}, "HSE06-D3(BJ)": {"highest_filled": -6.74, "lowest_empty": -4.34}}, "dipole_e_Å": 0.58, "positions_Å": "Pd15 13.05 3.75 15.47; Cl58 12.92 1.73 14.27; Cl59 11.21 4.62 14.28; C73 13.03 5.33 16.55; O74 13.01 6.18 17.29; C75 14.43 2.97 16.54; O76 15.17 2.55 17.28"}, {"state": "CO", "formula": "CO", "bader_charges_e": {"C1": 1.21}}, {"state": "the surface without its Pd atom and 2 Cl", "formula": "Pd₂₃Cl₄₆", "other_starts_relaxed_by_dft_lie_higher_by_eV": [0.06, 0.14, 0.23, 0.41], "bonded_neighbours_Å": {"Cl57": "Pd16 2.24", "Cl66": "Pd21 2.24", "Pd16": "Cl57 2.24, Cl60 2.31, Cl59 2.38, Cl41 2.42", "Pd21": "Cl66 2.24, Cl65 2.31, Cl62 2.38, Cl40 2.42"}, "gap_eV": {"r²SCAN+rVV10": 0.56, "HSE06-D3(BJ)": 1.68}, "dipole_e_Å": -0.51, "positions_Å": "Pd16 12.09 7.14 13.87; Pd21 15.55 1.28 13.87; Cl57 14.22 6.67 14.40; Cl66 16.16 3.37 14.40"}, {"state": "PdCl₂(CO)₂", "formula": "PdC₂O₂Cl₂", "other_starts_relaxed_by_dft_lie_higher_by_eV": [0.07], "bonded_neighbours_Å": {"Pd1": "C6 1.90, C4 1.90, Cl2 2.28, Cl3 2.28"}, "bader_charges_e": {"Pd1": 0.75, "Cl2": -0.44, "Cl3": -0.44, "C4": 1.2, "C6": 1.2}, "homo_lumo_gap_eV": {"r²SCAN+rVV10": 3.12, "HSE06-D3(BJ)": 4.25}, "positions_Å": "Pd1 8.79 7.83 8.75; Cl2 7.50 7.18 10.51; Cl3 10.58 6.56 9.38; C4 7.24 8.85 8.32; O5 6.31 9.43 8.10; C6 9.96 8.29 7.32; O7 10.68 8.54 6.49"}, {"state": "PdCl₂", "formula": "PdCl₂", "other_starts_relaxed_by_dft_lie_higher_by_eV": [0.21], "bonded_neighbours_Å": {"Pd1": "Cl2 2.18, Cl3 2.18"}, "bader_charges_e": {"Pd1": 0.68, "Cl3": -0.34}, "moments_muB": {"molecule": 2.0, "Pd1": 1.11, "Cl2": 0.44, "Cl3": 0.44}}, {"state": "the surface without its Pd atom and 2 Cl, with its other metal atoms free to change sites", "formula": "Pd₂₃Cl₄₆", "other_starts_relaxed_by_dft_lie_higher_by_eV": [0.2], "bonded_neighbours_Å": {"Pd7": "Cl54 2.34, Cl42 2.34, Cl66 2.35, Cl57 2.35", "Cl66": "Pd21 2.31, Pd7 2.35", "Cl57": "Pd16 2.31, Pd7 2.35", "Pd21": "Cl66 2.31, Cl40 2.32, Cl62 2.32, Cl65 2.35", "Pd16": "Cl57 2.31, Cl41 2.32, Cl59 2.32, Cl60 2.35"}, "gap_eV": {"r²SCAN+rVV10": 1.15, "HSE06-D3(BJ)": 2.52}, "dipole_e_Å": -0.06}]}, "run_times": ["r²SCAN+rVV10 relaxation in our DFT code, with the learned potential PET-MAD choosing the steps, 14 runs (69 to 76 atoms): 73 to 504 s each on 16 vCPUs (AMD EPYC, Intel Xeon).", "r²SCAN+rVV10 single point in our DFT code, with a search for lower electronic states, 14 runs (69 to 76 atoms): 281 to 1,002 s each on 16 vCPUs (AMD EPYC, Intel Xeon, Intel Xeon 6975P-C).", "search for low forms with the learned potential PET-MAD and D3(BJ), 7 runs (69 to 76 atoms): 683 to 2,567 s each on 16 vCPUs (AMD EPYC, Intel Xeon).", "search for low forms with the learned potential PET-MAD and D3(BJ) (72 atoms): 935 s on 32 vCPUs (AMD EPYC).", "rev-vdW-DF2 single point in our DFT code, with a search for lower electronic states, 5 runs (69 to 76 atoms): 170 to 335 s each on 16 vCPUs (AMD EPYC).", "RPBE single point in our DFT code, with a search for lower electronic states, 5 runs (69 to 76 atoms): 154 to 392 s each on 16 vCPUs (AMD EPYC, Intel Xeon).", "HSE06-D3(BJ) single point in our DFT code, with a search for lower electronic states, 2 runs (69 to 72 atoms): 30 to 31 s each on one H200.", "HSE06-D3(BJ) single point in our DFT code, with a search for lower electronic states (74 atoms): 1,377 s on 16 vCPUs (AMD EPYC).", "HSE06-D3(BJ) single point in our DFT code, with a search for lower electronic states, 2 runs (69 to 76 atoms): 35 to 82 s each on one H100.", "search for a molecule's low forms with the learned potential OrbMol-v2, 3 runs (3 to 7 atoms): 7 to 33 s each on 8 vCPUs (AMD EPYC, Intel Xeon).", "r²SCAN+rVV10 relaxation of a molecule in our DFT code, with the learned potential OrbMol-v2 choosing the steps, 5 runs (2 to 7 atoms): 11 to 96 s each on 16 vCPUs (AMD EPYC).", "r²SCAN+rVV10 single point of a molecule in our DFT code, with a search for lower electronic states, 5 runs (2 to 7 atoms): 36 to 192 s each on 8 vCPUs (AMD EPYC, Intel Xeon).", "rev-vdW-DF2 single point of a molecule in our DFT code, with a search for lower electronic states, 3 runs (2 to 7 atoms): 18 to 91 s each on 8 vCPUs (AMD EPYC, Intel Xeon).", "RPBE single point of a molecule in our DFT code, with a search for lower electronic states, 3 runs (2 to 7 atoms): 11 to 49 s each on 8 vCPUs (AMD EPYC, Intel Xeon).", "HSE06-D3(BJ) single point of a molecule in our DFT code, with a search for lower electronic states (2 atoms): 18 s on 8 vCPUs (AMD EPYC).", "ωB97M-V single point of a molecule in our DFT code, with a search for lower electronic states (2 atoms): 92 s on 8 vCPUs (AMD EPYC).", "HSE06-D3(BJ) single point of a molecule in our DFT code, with a search for lower electronic states (7 atoms): 40 s on 16 vCPUs (Intel Xeon).", "ωB97M-V single point of a molecule in our DFT code, with a search for lower electronic states (7 atoms): 77 s on 16 vCPUs (AMD EPYC).", "HSE06-D3(BJ) single point of a molecule in our DFT code, with a search for lower electronic states (3 atoms): 18 s on one H200.", "ωB97M-V single point of a molecule in our DFT code, with a search for lower electronic states (3 atoms): 37 s on one H200.", "r²SCAN+rVV10 single point of the bulk crystal in our DFT code, with a search for lower electronic states (6 atoms): 10 s on 16 vCPUs (AMD EPYC).", "rev-vdW-DF2 single point of the bulk crystal in our DFT code, with a search for lower electronic states (6 atoms): 7 s on 16 vCPUs (AMD EPYC).", "RPBE single point of the bulk crystal in our DFT code, with a search for lower electronic states (6 atoms): 5 s on 16 vCPUs (AMD EPYC).", "HSE06-D3(BJ) single point of the bulk crystal in our DFT code, with a search for lower electronic states (6 atoms): 12 s on one H200."]}